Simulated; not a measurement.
{"formula": "Sc6PTe3S2", "space_group": "C2/m", "property": "Bader charges", "method": {"name": "r²SCAN, with Bader's analysis of the density", "program": "our DFT code", "known_error": "In our tests on over 100 crystals, our DFT code's and VASP's mean charges of an element differed by 0.01 e in the median, and by about 0.3 e at most, in perchlorates, where our DFT code's match a calculation with all the electrons."}, "notes": ["A Bader charge is not an oxidation state: in a salt it's usually smaller, and in an alloy it also counts how the atoms share the space.", "Our own script averages the atoms' charges, and gives any maximum of the density on a bond between two like atoms of a non-metal or metalloid to those atoms.", "Electrons between the atoms, as in an electride, count as an atom's unless the density has a maximum there.", "The values leave out spin–orbit coupling."], "values": {"mean_charges_e": {"Sc": 1.58, "P": -2.16, "Te": -1.31, "S": -1.7}, "mean_basin_volumes_Å3": {"Sc": 11.6, "P": 28.5, "Te": 35.9, "S": 26.3}}, "structure": {"cell": {"a": 6.727, "b": 11.638, "c": 6.969, "beta": 108.75}, "sites": [["Sc", "4i", 0.26, 0, 0.7981], ["Sc", "8j", 0.2307, 0.1639, 0.2011], ["P", "2a", 0, 0, 0], ["Te", "2d", 0, 0.5, 0.5], ["Te", "4h", 0, 0.168, 0.5], ["S", "4g", 0, 0.3336, 0]], "relaxed_in": "r²SCAN", "starting_structure": "a calculated one from the Alexandria database"}, "ground_state": {"method": "r²SCAN", "program": "our DFT code", "energy_above_hull_meV_per_atom": 38, "magnetic_order": "none"}, "run_times": {"this_property": ["Our DFT code, r²SCAN single point with Bader charges (12 atoms, 360 k-points): 20 s on 16 vCPUs (AMD EPYC)."]}}